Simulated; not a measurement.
{"step": "Al(CH3)Cl2* → Al(CH3)Cl* + Cl*", "face": "Al₃Ta(110)", "about": "Part of a network of reactions for the thermal atomic layer deposition of Al3Ta on itself. The slab was cut from the crystal at rev-vdW-DF2's lattice (a = 3.846, c = 8.550 Å), and is 8.1 Å thick, with its lowest 57% of atoms held and Al outermost. In rev-vdW-DF2 it had the lowest surface energy of 23 endings of 9 low-index faces that aren't polar, each in its smallest cell, at chemical potentials midway between those of the film's equilibria with its two neighbouring solids. In rev-vdW-DF2's tests of this slab with Cl, CO and an adatom, a finer k-mesh than the energies' moved an energy of adsorption by up to 0.01 eV (0.7%), a wider cell (where the site was the same) by 0.01 eV (0.6%), and more held layers by 0.04 eV (2.3%), where the percentages are of those energies' mean size.", "method": "Plane-wave PAW DFT in our DFT code. rev-vdW-DF2 made the structures and vibrations, from starts that learned potentials proposed, and r²SCAN+rVV10, optB88-vdW and RPBE are single points on those structures. optB88-vdW is close kin to rev-vdW-DF2, so their agreement shows little, and RPBE has no dispersion, so it binds large fragments too weakly. A star marks what is adsorbed. Each fragment is alone in its cell on a clean face, where a film that grows is crowded and rough. Energies are electronic, with no zero-point energy unless they say so. The slab is Al66Ta18, with its lowest 48 atoms held, in a cell of 1.40 nm² by 25 Å, with a dipole correction. Its k-mesh is 2×2 shifted for structures and 3×3 for energies, which are extrapolated from a Gaussian smearing of 0.2 eV. Each energy had a search for lower electronic states. rev-vdW-DF2's also tested for a magnet, and the other methods have spin only where it found one. Wavenumbers are with the slab held still, so by the reduced mass the stretch of a bond to one of its atoms is too low, by up to about half where that atom is much the lighter. Reactants and products are each at their lowest found, and apart, from runs that aren't among those timed here. Free molecules and solids were relaxed in rev-vdW-DF2 too, in cells and meshes of their own, and each method has one cutoff for them and the slab. Atoms count as bonded within 1.22 times the sum of their covalent radii plus 0.1 Å, and hollows of different stacking aren't told apart.", "search": "The learned potential PET-MAD began 18 scans and 40 guesses with the bonds half made, and refined the lowest, which it also tried at 24 other places. Another learned potential climbed from 32 copies of the lowest tops. DFT tried 2 of the lowest paths, and a lower one may exist. Moves between sites and conformers are taken to be faster than the step. One calculator jumped between all these structures, which is the likely cause of any warning on its trajectory's energy.", "known_errors": ["Against 15 barriers of small molecules on Ru, Rh, Ir and NiAl, derived from measurements (three are those of functionals that match molecular beams, one of them RPBE), the mean absolute error was 0.41 eV (46% of the mean size) in rev-vdW-DF2, 0.50 (55%) in r²SCAN+rVV10, 0.35 (39%) in optB88-vdW and 0.16 (18%) in RPBE. On average rev-vdW-DF2 put the 7 from the gas 0.56 eV (77%) too low, the 5 splittings on the surface 0.29 eV (31%) too low and the 3 recombinations 0.28 eV (22%) too high. In rev-vdW-DF2, 29 differences between them of over 0.2 eV (0.87 on average) were 58% off, and 86% had the right sign. So rev-vdW-DF2 missed our pass mark (0.2 eV and 25%, with differences under 50% off and 85% right in sign). RPBE met it. Trends between faces are barely tested. No measured case had a halogen, a precursor or a large ligand, or was on Mo or a silicide.", "In all 26 whole reactions that were checked against tabulated enthalpies (of metal halides, carbonyls and RuO₄), all four methods put the way from the gaseous precursor to the film too far uphill, by a mean 1.6 to 1.9 eV a molecule (47% to 57% of the mean size). Their spread doesn't show this error, and how it's shared among the steps is unknown.", "A random 162 steps were searched again on PET-MAD alone, about three times as hard and from another seed. In rev-vdW-DF2 its top was over 0.1 eV lower (about 14% of a typical barrier) in 24, and that much higher in 11. Only 10 of the lower ones were converged saddles that lead to the products, and those were at most 0.5 eV lower.", "As a test of the program alone, VASP made r²SCAN+rVV10 single points on the same structures for 1099 steps of smaller fragments without spin. Its barriers differed from our DFT code's by a mean 0.004 eV (0.6% of their mean size), and by at most 0.03."], "outcome": "The top is a saddle that was converged on DFT's forces, with a negative curvature along its mode. DFT relaxations from its two sides gave the structures before and after it. Those could stop at 0.05 eV/Å, so either may be a shelf and no true minimum.", "top_above_the_reactants_eV": {"rev-vdW-DF2": 0.51, "r²SCAN+rVV10": 0.59, "optB88-vdW": 0.5, "RPBE": 0.4, "range": "0.19 eV, 38% of their mean size (0.09 eV without RPBE)"}, "top_above_the_free_molecule_eV": {"rev-vdW-DF2": -1.5, "r²SCAN+rVV10": -1.56, "optB88-vdW": -1.49, "RPBE": -0.75, "range": "0.81 eV, 61% of their mean size (0.07 eV without RPBE)", "signs": "agree"}, "reaction_energy_eV": {"rev-vdW-DF2": 0.47, "r²SCAN+rVV10": 0.54, "optB88-vdW": 0.49, "RPBE": 0.38, "range": "0.16 eV, 34% of their mean size (0.07 eV without RPBE)", "signs": "agree"}, "rates": {"about": "By transition-state theory, at kT/h over the highest in free energy of the top and the two sides, with no tunnelling, diffusion or count of equivalent paths. Where two fragments meet, a constant is per site, and is to be multiplied by both coverages. The adsorbate's atoms vibrate harmonically on a rigid slab, with imaginary modes and those under 50 cm⁻¹ raised to that, which understates the entropy of what is loosely bound.", "°C": [200, 300, 400], "forward": {"rev-vdW-DF2_zero_point_change_to_the_top_eV": -0.01, "rev-vdW-DF2_prefactor_over_the_top_at_300_°C_per_s": "8.2e+12", "log10_rate_constant_per_s": {"rev-vdW-DF2": [7.6, 8.6, 9.2], "r²SCAN+rVV10": [6.8, 7.9, 8.6], "optB88-vdW": [7.7, 8.6, 9.3], "RPBE": [8.7, 9.5, 10.0], "range": [1.9, 1.6, 1.4], "range_without_RPBE": [0.9, 0.7, 0.7]}}, "backward": {"rev-vdW-DF2_zero_point_change_to_the_top_eV": 0.0, "rev-vdW-DF2_prefactor_over_the_top_at_300_°C_per_s": "2.8e+12", "log10_rate_constant_per_s": {"rev-vdW-DF2": [12.1, 12.1, 12.2], "r²SCAN+rVV10": [11.9, 12.0, 12.1], "optB88-vdW": [12.3, 12.3, 12.4], "RPBE": [12.2, 12.3, 12.3], "range": [0.4, 0.3, 0.3], "range_without_RPBE": [0.4, 0.3, 0.3]}}, "from_the_gas": {"about": "Of an ideal gas that is trapped at every collision, and then either leaves or takes this step, on 15 sites a nm².", "collisions_per_site_and_s_at_10_Pa": [7600.0, 6900.0, 6400.0], "log10_chance_per_collision": {"rev-vdW-DF2": [0.0, 0.0, 0.0], "r²SCAN+rVV10": [0.0, 0.0, 0.0], "optB88-vdW": [0.0, 0.0, 0.0], "RPBE": [0.0, 0.0, 0.0], "range": [0.0, 0.0, 0.0], "range_without_RPBE": [0.0, 0.0, 0.0]}}}, "in_rev-vdW-DF2": {"apart": {"Al(CH3)Cl2*": "Al to 4 Al and 1 Ta; Cl to 1 Al (×2)", "Al(CH3)Cl*": "Al to 4 Al and 1 Ta; Cl to 1 Al", "Cl*": "Cl to 2 Al"}, "along_the_path": {"before": {"eV_against_the_top_on_the_structures_mesh": -0.5, "parting_Al1–Cl7_Å": 2.39, "bonded": "Al to 4 Al and 1 Ta; Cl to 1 Al (×2)"}, "top": {"eV_against_the_top_on_the_structures_mesh": 0.0, "parting_Al1–Cl7_Å": 5.41, "bonded": "Al to 4 Al and 1 Ta; Cl to 1 Al (×2)"}, "after": {"eV_against_the_top_on_the_structures_mesh": -0.11, "parting_Al1–Cl7_Å": 5.84, "bonded": "Al to 4 Al and 1 Ta; Cl to 1 Al; Cl to 2 Al"}}, "at_the_top": {"bonds_to_the_slab_Å": {"Al1–Ta(s)": [2.69], "Al1–Al(s)": [2.88, 2.96, 3.0, 3.12], "Cl6–Al(s)": [2.4], "Cl7–Al(s)": [2.21]}, "own_bonds_Å": {"Al1–C2": 1.97, "C2–H3": 1.1, "C2–H4": 1.1, "C2–H5": 1.1, "Al1–Cl6": 2.35}, "bader_charge_e": -1.12, "bader_charges_e": {"Al1": 1.3, "C2": -0.73, "H3": -0.0, "H4": 0.01, "H5": 0.02, "Cl6": -0.88, "Cl7": -0.83}, "work_function_eV": {"clean": 4.01, "with_it": 4.49}, "d_band_centre_of_the_bonded_atoms_when_clean_eV": 0.47, "largest_move_of_a_slab_atom_Å": 0.21, "wavenumbers_cm-1": "24i 44 54 62 70 83 134 159 175 221 272 305 614 620 652 1176 1388 1393 2921 2994 3006", "structure_Å": "Al1 0.00 0.00 1.47; C2 -0.99 -0.65 3.04; H3 -2.02 -0.95 2.80; H4 -0.48 -1.52 3.49; H5 -1.04 0.14 3.81; Cl6 1.51 1.52 2.42; Cl7 4.76 -2.41 2.35; Ta(s) 0.15 -0.08 -1.22; Al(s) 1.52 -2.28 -0.02; Al(s) -1.26 2.10 -0.05; Al(s) -1.24 -2.28 -0.05; Al(s) 1.58 2.09 0.09; Al(s) 4.23 -2.23 0.21"}}, "notes": ["No barrier was sought between the gas and its adsorbed state."], "run_times": ["a search for a fragment's poses with the learned potential PET-MAD (91 atoms): 464 s on 16 vCPUs (Intel Xeon).", "a search for a step's saddles with the learned potential PET-MAD (91 atoms): 669 s on 16 vCPUs (Intel Xeon).", "rev-vdW-DF2 search for a saddle and its ends in our DFT code, with the learned potential PET-MAD choosing the steps, 2 runs (91 atoms): 159 to 1,642 s each on 16 vCPUs (AMD EPYC, Intel Xeon).", "rev-vdW-DF2 relaxation of a slab in our DFT code (84 atoms): 35 s on 16 vCPUs (AMD EPYC).", "rev-vdW-DF2 single point on a slab in our DFT code, with a search for lower electronic states, 3 runs (84 to 91 atoms): 18 to 240 s each on 16 vCPUs (AMD EPYC).", "r²SCAN+rVV10 single point on a slab in our DFT code, with a search for lower electronic states, 2 runs (84 to 91 atoms): 126 to 194 s each on 16 vCPUs (AMD EPYC, Intel Xeon).", "optB88-vdW single point on a slab in our DFT code, with a search for lower electronic states, 2 runs (84 to 91 atoms): 29 to 67 s each on 16 vCPUs (AMD EPYC).", "RPBE single point on a slab in our DFT code, with a search for lower electronic states, 2 runs (84 to 91 atoms): 28 to 140 s each on 16 vCPUs (AMD EPYC, Intel Xeon).", "searches for saddles and their ends with a learned potential, and not DFT (91 atoms): 25 s on one shared H100.", "rev-vdW-DF2 force constants of an adsorbate by finite differences in our DFT code, 2 runs (91 atoms): 263 to 529 s each on 16 vCPUs (AMD EPYC)."]}